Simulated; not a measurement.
{"formula": "BaAgMnCl6", "space_group": "P-31c", "property": "magnetic ground state among collinear orders", "method": {"name": "r²SCAN+U+rVV10 (U = 1.7 eV on Mn)", "program": "dft", "known_error": "On oxides and halides with a U in our tests, it told rightly whether a magnet has a net moment or is an antiferromagnet in 158 of 184, missed measured ordered moments by 0.3 μB on average, and gave an order to 10 of 11 that really have none. Its competing phases and elements may have used any of our builds. Put on one zero, their energies agreed within 0.13 meV per atom in nine of ten, but about one magnetic run in fifty ended in another state."}, "notes": ["The moments are spins alone, and a site's is that within a sphere whose radius is about 0.4 of its atom's shortest bond.", "The polarisation is averaged over about 0.1 eV."], "caution": "Some of these results are doubtful; see the notes after them.", "values": {"magnetic_order": "ferromagnetic", "kind_of_order_is_decided_in_this_method": true, "net_moment_μB_per_formula_unit": 4.0, "magnetisation_T": 0.2, "site_moments_μB": {"Ag": -0.2, "Mn": 4.16, "Cl": -0.04}, "spin_polarisation_at_fermi_level_percent": 100, "whole_band_gap_of_the_insulating_spin_eV": 4.02, "list_of_orders": [{"order": "parallel spins", "energy_meV_per_magnetic_atom": 0}, {"order": "spins opposed in 2/3 of the Mn–Mn pairs at 6.84 Å", "energy_meV_per_magnetic_atom": 79}, {"order": "spins opposed in 1/3 of the Mn–Mn pairs at 6.84 Å", "energy_meV_per_magnetic_atom": 92}, {"order": "spins opposed in all of the Mn–Mn pairs at 6.84 Å", "energy_meV_per_magnetic_atom": 120}]}, "structure": {"cell": {"a": 6.944, "c": 11.073}, "sites": [["Ag", "2b", 0, 0, 0], ["Ba", "2c", "1/3", "2/3", 0.25], ["Mn", "2d", "2/3", "1/3", 0.25], ["Cl", "12i", 0.0691, 0.3637, 0.619]], "relaxed_in": "r²SCAN+U+rVV10 (U = 1.7 eV on Mn)", "starting_structure": "a calculated one from the Alexandria database"}, "ground_state": {"method": "r²SCAN+U+rVV10", "program": "dft", "energy_above_hull_meV_per_atom": 90}, "notes_on_the_results": {"notes": ["By their coarse meshes of k-points, the list's energies can be several meV off.", "The pairs that Cl bridges at over 140° are Ag–Cl–Mn at 4.87 Å (144°), all opposed.", "This is the lowest state found from seven collinear starts. The list's distances and energies, per Mn, are from rougher runs with fewer k-points, on the structure relaxed from parallel spins. With the two compared states relaxed and with the full k-points, the best other state lies 40 meV per Mn higher.", "The best other state, which lay at +79 meV per Mn in the rougher runs, has relaxed into a structure that differs from the ground state's by a strain of up to 1.6% and shifts of up to 0.16 Å. A start with parallel spins that is relaxed from there reaches no clearly lower form.", "The Mn ions lie on a symmetry axis and, by a rough count from the net moment, may have their d level partly filled, and no run started from a Jahn–Teller distortion that alternates from ion to ion. So r²SCAN+U+rVV10 could have missed a gap that needs such a distortion, or an order of the orbitals or charges.", "The electrons with a U may settle in several states, and this is the lowest that a search found in this cell.", "It is a half-metal, with its gap in the minority spin.", "The crystal comes out as a metal with its U, which suits insulators: a U favours moments, and an order of charges or orbitals that would open a gap can be missed."]}}